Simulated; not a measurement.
{"fragment": "SiF2", "formula": "SiF2", "covered_by": "Si*, 16 in the cell, or 14.3 a nm²", "face": "Mo(110)", "about": "Part of a network of reactions for the thermal atomic layer deposition of Mo on itself. The slab was cut from the crystal at rev-vdW-DF2's lattice (a = 3.149 Å), and is 6.7 Å thick, with its lowest 50% of atoms held. In rev-vdW-DF2's tests of this slab with Cl, CO and an adatom, a finer k-mesh than the energies' moved an energy of adsorption by up to 0.03 eV (1.5%), a wider cell (where the site was the same) by 0.02 eV (0.8%), and more held layers by 0.02 eV (0.9%), where the percentages are of those energies' mean size. ", "method": "Plane-wave PAW DFT in our DFT code. rev-vdW-DF2 made the structures and vibrations, from starts that learned potentials proposed, and r²SCAN+rVV10, optB88-vdW and RPBE are single points on those structures. optB88-vdW is close kin to rev-vdW-DF2, so their agreement shows little. RPBE has no dispersion, so it binds large fragments too weakly, to the slab and to each other. A star marks what is adsorbed. Energies are electronic, with no zero-point energy unless they say so. PET-MAD ran with D3 dispersion. The slab is Mo64, with its lowest 32 atoms held, in a cell of 1.12 nm² by 25 Å, with a dipole correction. Its k-mesh is 2×2 shifted for structures and 3×3 for energies, which are extrapolated from a Gaussian smearing of 0.2 eV. Each energy had a search for lower electronic states. rev-vdW-DF2's also tested for a magnet, and the other methods have spin only where it found one. In a bond or a structure the slab's atoms are marked (s) and the layer's (l), and z is from the slab's highest atom under the layer alone. Atoms count as bonded within 1.22 times the sum of their covalent radii plus 0.1 Å, and hollows of different stacking aren't told apart. Wavenumbers are with the slab held still, so by the reduced mass the stretch of a bond to one of its atoms is too low, by up to about half where that atom is much the lighter. The layer is held still too, so the stretch of a heavy atom's bond to one of its light atoms can be several times too low. The layer serves as the surface. Its atoms stay near their places in the lowest arrangement found in which all touch the slab, and none of the slab's moves by over about 1.8 Å. Each energy is taken against that layer alone. Whatever the equation names is added to the whole layer. Whether such a layer would form, or last at a process's temperature, isn't tested here.", "the_layer_alone_in_rev-vdW-DF2": {"copies_by_their_bonds": {"Si to 3 Mo": 9, "Si to 4 Mo": 5, "Si to 2 Mo": 2}, "contacts_of_bonding_length_between_copies": {"Si–Si": 26}}, "known_errors": ["Against 9 binding energies of H, O and small molecules on Ru, Rh and Ir, derived from measurements, the mean absolute error was 0.33 eV (29% of the mean size) in rev-vdW-DF2, 0.49 (43%) in r²SCAN+rVV10, 0.33 (29%) in optB88-vdW and 0.29 (25%) in RPBE. In rev-vdW-DF2, all of them were too strong. RPBE's error is mostly that of NH₃ and two alkanes, which it binds too weakly or not at all. In rev-vdW-DF2, 7 differences between them of over 0.2 eV (0.61 on average) were 25% off, and 100% had the right sign. So rev-vdW-DF2 missed our pass mark (0.2 eV and 25%, with differences under 50% off and 85% right in sign). Trends between faces are barely tested. No measured case had a halogen, a precursor or a large ligand, or was on Mo or a compound.", "That check is of clean faces. Among spectators only two values were checked, water's binding among O on Ru and CO's barrier to burning among O on Rh (with 0.44 of a layer, against the measured 0.5), and the mean absolute error was 0.18 eV (20% of the mean size) in rev-vdW-DF2, 0.33 (37%) in r²SCAN+rVV10, 0.18 (21%) in optB88-vdW and 0.27 (30%) in RPBE. These are too few for a pass.", "A lower arrangement may exist. A fragment that is no step's reactant has seldom had such a start.", "Of 161 random states and tops on covered faces, a search twice as long from another seed found one lower by over 0.1 eV for 29 (18%), by 1.12 eV at most, and only a higher one for 25. It found one for 1 of the 2 that had none.", "In 14 random cases with no spin in the narrower cells, VASP's r²SCAN+rVV10 gave the saddles' heights over their two ends within 0.008 eV of this program's on average (1.0% of their mean size), and 0.04 eV at worst."], "search": "The learned potential PET-MAD relaxed 112 starts, and then 64 changes to the lowest. Another learned potential relaxed the lowest again, with more starts. DFT relaxed 5 of the proposed structures.", "reaction": "SiF2(g) → SiF2*", "its_energy_eV": {"covered": {"rev-vdW-DF2": -1.65, "r²SCAN+rVV10": -2.12, "optB88-vdW": -1.56, "RPBE": -1.21, "range": "0.91 eV, 56% of their mean size (0.56 eV without RPBE)", "signs": "agree"}, "clean": {"rev-vdW-DF2": -2.4, "r²SCAN+rVV10": -2.89, "optB88-vdW": -2.36, "RPBE": -1.92}}, "rise_from_the_clean_face_eV": {"rev-vdW-DF2": 0.75, "r²SCAN+rVV10": 0.77, "optB88-vdW": 0.8, "RPBE": 0.71, "range": "0.09 eV, 12% of their mean size (0.05 eV without RPBE)", "signs": "agree"}, "in_rev-vdW-DF2": {"bonded": "Si to 2 Si", "bonded_on_the_clean_face": "Si to 3 Mo; F to 1 Mo", "bonds_to_the_slab_Å": {"Si2–Si(l)": [2.34, 2.38]}, "own_bonds_Å": {"F1–Si2": 1.6, "Si2–F3": 1.61}, "bader_charge_e": -0.05, "bader_charges_e": {"F1": -0.86, "Si2": 1.67, "F3": -0.86}, "work_function_eV": {"the_layer_alone": 4.97, "with_it": 5.14}, "wavenumbers_cm-1": "73 95 110 147 192 334 365 820 857", "structure_Å": "F1 0.00 0.00 4.74; Si2 1.18 0.22 3.68; F3 2.43 0.56 4.63; Si(l) 0.81 1.62 1.79; Si(l) 1.54 -1.24 1.88"}, "run_times": ["a search for a fragment's layers with the learned potential PET-MAD (89 atoms): 1,412 s on 16 vCPUs (AMD EPYC).", "anneals by molecular dynamics, and relaxations with a learned potential, and not DFT (80 atoms): 109 s on one shared H100.", "relaxations with a learned potential, and not DFT, 2 runs (80 to 83 atoms): 2 to 30 s each on one shared H100.", "rev-vdW-DF2 relaxation of a slab in our DFT code, 10 runs (80 to 83 atoms): 53 to 159 s each on 16 vCPUs (AMD EPYC).", "rev-vdW-DF2 single point on a slab in our DFT code, with a search for lower electronic states, 4 runs (80 to 83 atoms): 26 to 808 s each on 16 vCPUs (AMD EPYC, Intel Xeon).", "a search for a fragment's poses with the learned potential PET-MAD (83 atoms): 377 s on 16 vCPUs (AMD EPYC).", "r²SCAN+rVV10 single point on a slab in our DFT code, with a search for lower electronic states, 2 runs (80 to 83 atoms): 306 to 474 s each on 16 vCPUs (Intel Xeon).", "optB88-vdW single point on a slab in our DFT code, with a search for lower electronic states, 2 runs (80 to 83 atoms): 47 to 53 s each on 16 vCPUs (AMD EPYC).", "RPBE single point on a slab in our DFT code, with a search for lower electronic states, 2 runs (80 to 83 atoms): 78 to 95 s each on 16 vCPUs (AMD EPYC, Intel Xeon).", "rev-vdW-DF2 force constants of an adsorbate by finite differences in our DFT code (83 atoms): 323 s on 16 vCPUs (AMD EPYC)."]}